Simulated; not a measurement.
{"formula": "Hf2RhCu3", "space_group": "P4mm", "property": "Bader charges", "method": {"name": "r²SCAN, with Bader's analysis of the density", "program": "our DFT code", "known_error": "In our tests on over 100 crystals, our DFT code's and VASP's mean charges of an element differed by 0.01 e in the median, and by about 0.3 e at most, in perchlorates, where our DFT code's match a calculation with all the electrons."}, "notes": ["Sites are numbered by element in the order of the structure's list, and are given only where an element's atoms differ by 0.05 e or more.", "A Bader charge is not an oxidation state: in a salt it's usually smaller, and in an alloy it also counts how the atoms share the space.", "Our own script averages the atoms' charges, and gives any maximum of the density on a bond between two like atoms of a non-metal or metalloid to those atoms.", "Electrons between the atoms, as in an electride, count as an atom's unless the density has a maximum there.", "The values leave out spin–orbit coupling."], "values": {"mean_charges_e": {"Hf": 1.57, "Rh": -1.18, "Cu": -0.66}, "charges_of_unlike_sites_e": {"Hf1": 1.53, "Hf2": 1.62, "Cu1": -0.63, "Cu2": -0.61, "Cu3": -0.74}, "mean_basin_volumes_Å3": {"Hf": 13.4, "Rh": 19.1, "Cu": 15.1}}, "structure": {"cell": {"a": 3.323, "c": 8.265}, "sites": [["Hf", "1a", 0, 0, 0], ["Hf", "1b", 0.5, 0.5, 0.4973], ["Rh", "1a", 0, 0, 0.333], ["Cu", "1a", 0, 0, 0.6787], ["Cu", "1b", 0.5, 0.5, 0.1615], ["Cu", "1b", 0.5, 0.5, 0.8283]], "relaxed_in": "r²SCAN", "starting_structure": "a calculated one from the Open Quantum Materials Database"}, "ground_state": {"method": "r²SCAN", "program": "our DFT code", "energy_above_hull_meV_per_atom": 62, "magnetic_order": "none"}, "run_times": {"this_property": ["Our DFT code, r²SCAN single point with Bader charges (6 atoms, 968 k-points): 37 s on 4 vCPUs (AMD EPYC)."]}}